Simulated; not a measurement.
{"formula": "YScSi2O7", "space_group": "C2", "property": "band gap under pressure", "method": {"name": "r²SCAN, from cells of slightly less and more volume with the shape and atoms relaxed, at 0 K", "program": "dft", "known_error": "In our tests of r²SCAN on nine mostly stiff crystals without moments, the gap's dE/d ln V was on average 1.0 eV from the measured one and its dE/dP 7 meV per GPa, though a soft crystal's error per GPa can be many times that."}, "notes": ["The remaining notes are on the crystal's structure and ground state.", "The gap in r²SCAN is typically 20 to 30% too narrow, by our tests."], "caution": "Some of these results are doubtful; see the notes after them.", "structure": {"cell": {"a": 6.716, "b": 8.68, "c": 4.683, "beta": 101.65}, "sites": [["Y", "2a", 0, 0, 0], ["Sc", "2a", 0, 0.3885, 0], ["Si", "4c", 0.2197, 0.7048, 0.4138], ["O", "2b", 0, 0.7426, 0.5], ["O", "4c", 0.1169, 0.2, 0.2804], ["O", "4c", 0.2144, 0.546, 0.2268], ["O", "4c", 0.2437, 0.3515, 0.7873]], "relaxed_in": "r²SCAN", "starting_structure": "a calculated one from the Materials Project"}, "values": {"gap_slope_with_pressure_meV_per_GPa": 40.5, "gap_slope_with_log_volume_eV": -6.06, "least_direct_gap_slope_with_log_volume_eV": null, "hydrostatic_bulk_modulus_GPa": 150}, "ground_state": {"method": "r²SCAN", "program": "dft", "energy_above_hull_meV_per_atom": 0, "band_gap_eV": 5.29, "magnetic_order": "none"}, "notes_on_the_results": {"notes": ["With 2% less and more volume (steps of 0.02 in ln V), and the shape and atoms relaxed, the pressure changes by +3.06 and −2.92 GPa, which is a bulk modulus of 150 GPa. Each 1% of volume changes a by 0.20%, b by 0.49% and c by 0.35%, and the angles too.", "The r²SCAN gap changes by +120 meV when squeezed and by −123 meV when stretched, so dE/d ln V is −6.06 eV and dE/dP is 40.5 meV per GPa.", "The least direct gap changes by +109 meV when squeezed and by −132 meV when stretched. Those make no single slope. The squeezed side alone gives a dE/d ln V of −5.46 eV and the stretched side −6.62, and neither counts as a result."]}, "run_times": {"this_property": ["r²SCAN relaxation in a fixed cell, 7 runs (11 atoms, 288 k-points): from 8 s (1 step) to 22 s (5 steps) on 16 vCPUs (AMD EPYC), summing to 1.9 min.", "r²SCAN single point with band energies, 3 runs (11 atoms, 75 k-points): from 12 s (bands at 72 k-points) to 12 s (bands at 67 k-points) on 4 vCPUs (AMD EPYC), summing to 36 s.", "Together these used 33 vCPU-minutes."]}}